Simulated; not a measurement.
{"material": "amorphous SiO₂/largely crystalline HfO₂ with an oxide layer of 75% Sr and 25% Mg", "family": "dipole layers between amorphous silica and largely crystalline hafnia", "design": {"dopant": "Mg", "codopant": "Sr", "share": 75}, "added_cations_1e14_per_cm2": {"Mg": 1.81, "Sr": 5.44}, "method": "Learned potentials made this structure. NEP89 quenched the two films, and PET-MAD relaxed them, and then, with every mass set to 25 u, melted the middle of the stack at 5000 K, held it at 3200 K for 4.5 ps, cooled it to 1400 K in 9 ps and then to 100 K, and relaxed it. r²SCAN at 500 eV (PAW, Γ point, dipole correction) then relaxed it for up to 12 steps, towards 0.12 eV/Å. Atoms tagged 0 stayed where the potentials put them, and those tagged 2 moved as one body. The undoped stacks' and crystalline oxides' values were calculated beforehand in the DFT code, with the same PAW files. A threshold shift is the vacuum step of a blank, which is the same stack with a layer of HfO₂, less this stack's.", "check_against_measurements": "This method missed its check: for six elements, differences between mean shifts were 0.32 V off, where 0.25 was allowed and predicting no change gives 0.44. That supports a large change's direction, and not its size. The other quantities are unchecked. Measured with Sr alone, in other stacks: the most negative of five caps of unknown dose (Kirsch et al., Applied Physics Letters, 2008), whose shifts were 0.25 to 0.6 V in size (Sivasubramani et al., VLSI Symposium 2007).", "limits": "There is no silicon channel, gate metal or fixed charge, and the layer was put at the interface by hand. The potentials have no explicit long-range electrostatics. PET-MAD's energies favour large dipoles more than r²SCAN's do, so it probably exaggerates differences between layers. The slab's free faces can set its gap. The melt's height is fixed by an assumed volume for each oxide, which the added thickness mostly repeats.", "note": "This is one small glass. Its step scatters from glass to glass by 0.6 to 1.2 V, depending on the layer, so only the mean of many is a prediction. A state's shares are as the DFT code divides it among the atoms, and another division would give other shares.", "zero_of_the_shifts": "The blank only adds HfO₂ to HfO₂, which should shift nothing, yet its vacuum step lies 0.26 ± 0.05 V from that of the stack with no layer, for an unknown cause. So the zero of these shifts is unsure by about that much, and those from the blank were mostly more negative than the measured ones.", "threshold_shift_of_all_cells_V": {"mean": -1.016, "standard_error": 0.078, "cells": 127, "mean_from_the_stack_with_no_layer": -0.744}, "r2SCAN": {"vacuum_step_hafnia_less_silica_eV": -0.514, "slab_gap_eV": 3.944, "highest_filled_state_shares": {"O": 0.94, "Si": 0.0, "Hf": 0.04, "Sr": 0.01, "Mg": 0.01}, "lowest_empty_state_shares": {"O": 0.58, "Si": 0.04, "Hf": 0.06, "Sr": 0.26, "Mg": 0.07}, "threshold_shift_V": -0.9, "largest_force_left_eV_per_angstrom": 0.115, "dopants": {"Mg": {"effective_coordination_number": 3.95, "oxygen_bond_angstrom": 1.985, "share_of_its_oxygens_on_Si": 0.12, "share_of_its_oxygens_on_Hf": 0.88}, "Sr": {"effective_coordination_number": 5.35, "oxygen_bond_angstrom": 2.546, "share_of_its_oxygens_on_Si": 0.44, "share_of_its_oxygens_on_Hf": 0.68}}, "Si_O_Si_bridges": 44, "oxygens_on_one_Si": 8, "O_O_bonds": 0}, "structure_from_the_learned_potentials": {"cell_angstrom": [10.5, 10.5, 29.0], "elements": "O O O O O Si Si O Si Si Si O Si Si O O O Si O Si Si O O Si Si Si O O O O O Si O O O O O O O O Si O O O Si O O O O O O O O Si O O O Si Si O Si Si Si O Si O Si O O O O O Hf O O O Hf O Hf O O O O O O O Hf O O O Hf Hf O O O O Hf O O O O O O Hf Hf O Hf O Hf O O Hf O O Hf Hf O O Hf O Hf O Hf O Hf O Hf O O Hf O Hf O O Hf O O O O O O O Hf Hf Sr Sr Sr O Sr O Sr O Sr Mg O Mg O O O O", "tags": "1010110000001111001011010011000100110011101000010101110010110100101101102112222212121122122122212121111111122221112221122112111222121212212112111111111111111111", "positions_angstrom": [[9.904, 7.48, 10.8], [6.463, 9.793, 5.367], [8.697, 5.859, 12.651], [7.145, 3.904, 5.748], [3.174, 8.178, 11.036], [9.228, 0.852, 9.05], [5.062, 9.721, 6.205], [4.737, 3.018, 6.291], [2.286, 0.317, 6.285], [1.471, 7.931, 7.554], [6.609, 5.971, 8.64], [3.157, 4.156, 8.021], [1.835, 6.109, 13.659], [9.862, 6.052, 11.574], [1.173, 8.262, 9.122], [4.741, 6.114, 10.738], [5.326, 6.929, 8.266], [5.747, 4.28, 6.483], [3.208, 6.164, 12.716], [3.699, 2.698, 7.481], [0.212, 8.802, 10.303], [2.617, 2.98, 10.261], [3.79, 0.089, 5.649], [3.268, 6.564, 11.119], [8.681, 3.822, 6.316], [6.807, 9.943, 8.634], [9.75, 10.042, 9.842], [5.957, 10.457, 12.267], [4.597, 8.189, 6.095], [6.177, 4.528, 8.034], [0.676, 4.201, 8.66], [3.859, 1.854, 10.203], [8.748, 3.639, 7.936], [8.982, 10.395, 5.428], [0.709, 5.988, 12.49], [7.087, 5.984, 10.195], [1.889, 9.407, 6.996], [8.011, 6.479, 7.92], [9.67, 2.212, 9.9], [7.61, 0.842, 8.987], [2.186, 4.269, 9.319], [4.516, 2.015, 8.7], [7.405, 2.306, 12.592], [9.978, 0.842, 7.644], [9.97, 1.032, 6.028], [5.452, 10.163, 7.744], [8.366, 7.775, 5.605], [3.226, 0.39, 10.601], [2.732, 6.909, 7.302], [1.078, 9.579, 11.472], [0.962, 0.732, 5.421], [5.07, 1.992, 13.766], [5.098, 2.202, 11.167], [2.748, 9.673, 11.632], [9.45, 2.54, 5.669], [2.49, 1.681, 7.158], [6.309, 7.772, 12.162], [7.912, 9.303, 5.946], [6.926, 9.271, 11.664], [6.638, 9.173, 10.032], [9.066, 6.73, 6.66], [6.158, 6.232, 11.516], [4.341, 6.862, 6.956], [4.889, 5.607, 6.051], [5.887, 1.605, 12.472], [9.337, 5.275, 5.978], [9.74, 3.756, 9.252], [8.379, 9.594, 12.184], [0.046, 7.358, 6.99], [2.292, 5.668, 10.159], [9.61, 4.76, 10.54], [7.828, 9.237, 7.58], [9.409, 9.38, 22.093], [1.154, 7.268, 17.719], [8.824, 7.318, 17.66], [0.022, 0.631, 21.813], [6.741, 7.63, 23.184], [5.589, 2.38, 23.623], [4.15, 2.379, 22.104], [2.781, 9.372, 23.566], [9.224, 9.312, 19.892], [0.337, 5.881, 23.629], [1.202, 5.757, 19.728], [5.59, 5.884, 23.623], [7.207, 4.622, 15.147], [9.152, 2.419, 20.016], [6.742, 4.131, 23.189], [2.78, 5.875, 23.577], [3.942, 9.308, 19.994], [0.023, 4.129, 21.816], [9.407, 2.381, 22.096], [10.357, 5.747, 18.088], [2.744, 0.629, 21.618], [5.27, 4.129, 21.807], [2.781, 2.371, 23.582], [4.366, 6.094, 16.151], [9.408, 5.881, 22.092], [1.418, 2.135, 19.427], [0.338, 2.378, 23.633], [6.089, 4.475, 18.767], [6.84, 9.683, 18.988], [4.046, 0.666, 18.07], [9.002, 0.658, 17.541], [5.022, 2.605, 18.29], [7.948, 4.187, 13.421], [5.008, 9.38, 16.166], [2.313, 7.618, 19.516], [5.271, 7.627, 21.798], [4.152, 5.877, 22.103], [2.747, 7.617, 21.617], [8.028, 2.384, 23.561], [7.907, 7.796, 19.386], [3.903, 2.417, 20.04], [3.594, 7.721, 17.956], [1.49, 7.626, 23.202], [1.488, 4.126, 23.209], [7.997, 4.13, 21.604], [6.911, 2.102, 18.834], [4.766, 5.886, 18.138], [7.997, 0.635, 21.604], [6.738, 0.631, 23.186], [8.89, 5.87, 19.864], [2.626, 0.6, 19.568], [8.029, 9.381, 23.554], [2.22, 3.943, 19.457], [3.62, 4.1, 18.017], [8.296, 0.636, 19.334], [2.745, 4.118, 21.625], [0.339, 9.378, 23.63], [4.154, 9.377, 22.095], [1.998, 4.722, 14.506], [1.49, 0.627, 23.204], [10.164, 5.581, 15.996], [0.025, 7.631, 21.808], [7.91, 3.948, 19.478], [5.59, 9.38, 23.616], [8.029, 5.884, 23.556], [1.483, 9.501, 19.189], [8.0, 7.628, 21.601], [5.341, 2.538, 16.389], [6.151, 7.325, 18.503], [5.268, 0.631, 21.802], [0.652, 3.693, 15.613], [5.044, 9.237, 18.116], [4.65, 4.218, 14.661], [9.632, 1.017, 12.425], [4.566, 8.106, 14.184], [8.681, 4.327, 17.709], [10.435, 9.306, 17.342], [1.032, 4.146, 17.646], [7.761, 2.339, 16.299], [3.799, 5.997, 19.932], [3.686, 0.855, 15.346], [8.267, 5.758, 16.314], [6.177, 5.119, 12.674], [2.541, 6.881, 16.402], [9.522, 3.163, 14.342], [1.988, 7.373, 14.628], [3.192, 9.866, 13.138], [1.551, 1.99, 15.58]]}, "structure_after_r2SCAN": {"cell_angstrom": [10.5, 10.5, 29.0], "elements": "O O O O O Si Si O Si Si Si O Si Si O O O Si O Si Si O O Si Si Si O O O O O Si O O O O O O O O Si O O O Si O O O O O O O O Si O O O Si Si O Si Si Si O Si O Si O O O O O Hf O O O Hf O Hf O O O O O O O Hf O O O Hf Hf O O O O Hf O O O O O O Hf Hf O Hf O Hf O O Hf O O Hf Hf O O Hf O Hf O Hf O Hf O Hf O O Hf O Hf O O Hf O O O O O O O Hf Hf Sr Sr Sr O Sr O Sr O Sr Mg O Mg O O O O", "tags": "1010110000001111001011010011000100110011101000010101110010110100101101102112222212121122122122212121111111122221112221122112111222121212212112111111111111111111", "positions_angstrom": [[9.679, 7.47, 10.707], [6.463, 9.793, 5.367], [8.429, 5.766, 12.527], [7.145, 3.904, 5.748], [3.015, 8.139, 11.098], [9.195, 0.851, 9.045], [5.062, 9.721, 6.205], [4.737, 3.018, 6.291], [2.286, 0.317, 6.285], [1.471, 7.931, 7.554], [6.609, 5.971, 8.64], [3.157, 4.156, 8.021], [1.504, 6.036, 13.463], [9.577, 6.019, 11.441], [1.11, 8.236, 9.118], [4.628, 6.231, 10.669], [5.326, 6.929, 8.266], [5.747, 4.28, 6.483], [2.962, 5.994, 12.635], [3.699, 2.698, 7.481], [0.058, 8.757, 10.243], [2.515, 2.934, 10.205], [3.79, 0.089, 5.649], [3.14, 6.534, 11.08], [8.681, 3.822, 6.316], [6.807, 9.943, 8.634], [9.614, 9.977, 9.76], [5.806, 10.358, 12.115], [4.597, 8.189, 6.095], [6.177, 4.528, 8.034], [0.676, 4.201, 8.66], [3.723, 1.788, 10.146], [8.748, 3.639, 7.936], [8.982, 10.395, 5.428], [0.471, 5.871, 12.252], [7.013, 5.993, 10.195], [1.889, 9.407, 6.996], [8.011, 6.479, 7.92], [9.697, 2.188, 9.875], [7.573, 0.868, 8.953], [2.161, 4.249, 9.289], [4.516, 2.015, 8.7], [7.219, 2.232, 12.29], [9.978, 0.842, 7.644], [9.97, 1.032, 6.028], [5.452, 10.163, 7.744], [8.366, 7.775, 5.605], [3.056, 0.309, 10.42], [2.732, 6.909, 7.302], [0.91, 9.535, 11.417], [0.962, 0.732, 5.421], [5.185, 1.737, 13.871], [4.763, 2.135, 11.309], [2.562, 9.668, 11.524], [9.45, 2.54, 5.669], [2.49, 1.681, 7.158], [6.244, 7.749, 12.156], [7.912, 9.303, 5.946], [6.889, 9.227, 11.654], [6.686, 9.124, 10.005], [9.066, 6.73, 6.66], [6.032, 6.259, 11.466], [4.341, 6.862, 6.956], [4.889, 5.607, 6.051], [5.77, 1.465, 12.418], [9.337, 5.275, 5.978], [9.738, 3.713, 9.219], [8.29, 9.611, 12.267], [0.046, 7.358, 6.99], [2.227, 5.656, 10.08], [9.42, 4.747, 10.41], [7.828, 9.237, 7.58], [8.425, 9.089, 21.806], [0.369, 6.917, 17.379], [7.996, 7.01, 17.388], [-0.962, 0.339, 21.527], [5.757, 7.339, 22.897], [4.606, 2.089, 23.336], [3.166, 2.087, 21.817], [1.797, 9.08, 23.279], [8.342, 9.024, 19.601], [-0.647, 5.589, 23.342], [0.313, 5.458, 19.437], [4.606, 5.592, 23.336], [6.62, 4.303, 14.864], [8.239, 2.118, 19.727], [5.758, 3.84, 22.902], [1.796, 5.584, 23.29], [3.008, 9.022, 19.707], [-0.961, 3.837, 21.53], [8.423, 2.089, 21.809], [9.53, 5.436, 17.814], [1.76, 0.337, 21.332], [4.286, 3.837, 21.521], [1.797, 2.08, 23.295], [3.785, 5.863, 15.892], [8.424, 5.589, 21.805], [0.507, 1.822, 19.092], [-0.646, 2.086, 23.346], [5.19, 4.176, 18.618], [5.961, 9.399, 18.796], [3.183, 0.406, 17.797], [8.113, 0.315, 17.217], [4.139, 2.356, 18.066], [7.578, 4.056, 13.203], [4.393, 9.228, 15.986], [1.457, 7.32, 19.204], [4.287, 7.335, 21.511], [3.169, 5.585, 21.816], [1.763, 7.325, 21.331], [7.045, 2.093, 23.274], [7.057, 7.494, 19.135], [2.95, 2.148, 19.751], [2.787, 7.445, 17.657], [0.506, 7.334, 22.916], [0.504, 3.834, 22.922], [7.014, 3.839, 21.318], [6.043, 1.806, 18.471], [3.954, 5.607, 17.898], [7.013, 0.343, 21.317], [5.754, 0.34, 22.9], [8.009, 5.582, 19.604], [1.71, 0.298, 19.266], [7.045, 9.09, 23.267], [1.326, 3.627, 19.197], [2.725, 3.882, 17.77], [7.421, 0.344, 19.019], [1.761, 3.827, 21.338], [-0.645, 9.087, 23.344], [3.17, 9.085, 21.808], [1.499, 4.739, 14.449], [0.506, 0.335, 22.918], [9.41, 5.299, 15.685], [-0.958, 7.34, 21.522], [7.042, 3.661, 19.188], [4.606, 9.089, 23.33], [7.046, 5.593, 23.269], [0.601, 9.197, 18.824], [7.016, 7.337, 21.315], [4.404, 2.473, 16.172], [5.304, 7.054, 18.294], [4.284, 0.339, 21.515], [0.082, 3.546, 15.345], [4.211, 8.97, 17.908], [4.19, 4.069, 14.314], [9.71, 0.983, 12.762], [4.167, 7.99, 14.046], [7.827, 4.086, 17.445], [9.543, 8.94, 17.023], [0.16, 3.788, 17.373], [6.824, 2.007, 15.944], [2.907, 5.758, 19.657], [3.108, 0.711, 15.105], [7.498, 5.495, 16.059], [5.872, 5.071, 12.518], [1.856, 6.608, 16.097], [9.046, 2.999, 14.121], [1.576, 7.366, 14.342], [2.998, 9.946, 13.012], [0.887, 1.813, 14.832]]}, "run_times": ["melt and quench of 2 cells with the learned potential PET-MAD, 64 runs (160 atoms): 2,063 to 6,401 s each on 4 vCPUs (AMD EPYC, Intel Xeon).", "r²SCAN relaxation, 127 runs (160 atoms): 87 to 799 s each on 16 vCPUs (AMD EPYC, Intel Xeon).", "HSE06 single point, 4 runs (160 atoms): 402 to 529 s each on 16 vCPUs (AMD EPYC)."]}